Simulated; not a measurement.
{"formula": "Ge2Se3", "space_group": "R-3m", "property": "Bader charges", "method": {"name": "r²SCAN+rVV10, with Bader's analysis of the density", "program": "our DFT code", "known_error": "In our tests on over 100 crystals, our DFT code's and VASP's mean charges of an element differed by 0.01 e in the median, and by about 0.3 e at most, in perchlorates, where our DFT code's match a calculation with all the electrons."}, "notes": ["Sites are numbered by element in the order of the structure's list, and are given only where an element's atoms differ by 0.05 e or more.", "A Bader charge is not an oxidation state: in a salt it's usually smaller, and in an alloy it also counts how the atoms share the space.", "Our own script averages the atoms' charges, and gives any maximum of the density on a bond between two like atoms of a non-metal or metalloid to those atoms.", "Electrons between the atoms, as in an electride, count as an atom's unless the density has a maximum there."], "structure": {"cell": {"a": 3.715, "c": 27.766}, "sites": [["Ge", "6c", 0, 0, 0.3951], ["Se", "3a", 0, 0, 0], ["Se", "6c", 0, 0, 0.2208]], "relaxed_in": "r²SCAN+rVV10", "starting_structure": "a calculated one from the Alexandria database"}, "values": {"mean_charges_e": {"Ge": 0.83, "Se": -0.55}, "charges_of_unlike_sites_e": {"Se1": -0.61, "Se2": -0.52}, "mean_basin_volumes_Å3": {"Ge": 15.1, "Se": 26.8}}, "ground_state": {"method": "r²SCAN+rVV10", "program": "our DFT code", "energy_above_hull_meV_per_atom": 75, "magnetic_order": "none"}, "run_times": {"this_property": ["Our DFT code, r²SCAN+rVV10 single point with Bader charges (5 atoms, 1,024 k-points): 15 s on 4 vCPUs (AMD EPYC)."]}}